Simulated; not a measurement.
{"material": "amorphous Si₇₃Al₂₂Ca₅ oxide", "nominal_atomic_percent": {"Al": 7.75, "Ca": 1.76, "O": 64.79, "Si": 25.7}, "how_its_cells_were_made": "The learned potential PET-MAD-S 1.6 cooled 6 melts of about 102 atoms (starting temperature 3800 to 4500 K) at 84 to 99 K/ps, with its pressure corrected to DFT's, to 45% of their starting temperature, and then to 300 K in a few ps. VASP, in r²SCAN+rVV10 without spin, then relaxed each glass's atoms and volume at 0 K. Springs kept the hot anions from pairing. So fast a quench leaves more disorder than a real glass has, and the composition may really crystallise or unmix.", "cell": "Number 3 of 6. One cell's values scatter about the glass's.", "atoms_in_the_cell": {"Al": 8, "Ca": 1, "O": 65, "Si": 26}, "structure": {"method": "A learned potential's quench, last relaxed in r²SCAN+rVV10 by our DFT code.", "cubic_cell_side_angstrom": 11.191, "positions_angstrom": {"Al": [[9.37, 3.89, 1.09], [6.71, 5.21, 7.46], [5.61, 4.93, 4.37], [10.37, 1.47, 3.36], [10.48, 0.37, 0.47], [5.56, 9.67, 5.37], [0.87, 10.0, 1.85], [5.06, 0.97, 5.86]], "Ca": [[6.25, 4.67, 10.62]], "O": [[3.35, 7.9, 9.11], [6.5, 1.45, 0.64], [8.95, 0.76, 11.07], [9.21, 8.09, 1.42], [10.93, 3.98, 0.38], [0.19, 6.81, 0.79], [2.25, 3.32, 10.78], [0.23, 2.34, 4.36], [10.14, 7.19, 3.71], [4.84, 4.78, 1.02], [2.6, 8.1, 0.43], [9.24, 4.83, 4.67], [1.08, 4.4, 5.91], [0.18, 2.66, 9.25], [1.26, 6.96, 4.94], [7.43, 0.77, 2.95], [11.09, 9.36, 4.89], [1.77, 6.44, 7.5], [5.55, 8.85, 3.84], [9.04, 5.55, 1.4], [2.47, 10.17, 10.04], [9.3, 2.95, 2.72], [4.88, 0.22, 2.31], [2.52, 1.51, 8.92], [8.14, 3.3, 11.18], [6.69, 0.11, 5.39], [3.06, 2.03, 2.64], [6.94, 4.27, 3.45], [9.38, 0.4, 4.57], [6.86, 6.28, 8.97], [6.87, 10.1, 1.19], [3.97, 4.27, 3.57], [2.68, 2.56, 5.22], [6.22, 3.89, 8.43], [8.51, 8.19, 8.21], [6.41, 8.78, 6.59], [0.97, 8.54, 2.72], [7.21, 8.4, 10.45], [0.16, 10.03, 0.06], [7.09, 1.63, 9.34], [5.24, 1.61, 7.41], [8.37, 4.92, 7.12], [10.74, 0.1, 2.25], [0.78, 8.43, 9.11], [4.84, 9.45, 10.76], [3.53, 1.09, 0.22], [0.8, 1.84, 6.87], [5.07, 2.17, 4.57], [0.53, 1.52, 0.33], [2.37, 10.75, 1.99], [5.78, 5.33, 5.99], [5.68, 7.79, 1.33], [4.94, 6.31, 3.24], [4.7, 2.68, 9.83], [8.71, 9.35, 3.66], [8.3, 7.17, 5.78], [10.56, 6.24, 6.55], [8.88, 9.73, 6.27], [1.81, 6.13, 10.16], [7.44, 7.12, 3.16], [0.37, 11.17, 8.82], [2.52, 5.86, 1.74], [8.03, 2.45, 4.95], [9.23, 6.77, 10.28], [4.23, 10.68, 5.69]], "Si": [[7.96, 8.46, 6.72], [9.76, 6.76, 0.63], [0.9, 5.98, 6.21], [3.42, 0.7, 1.77], [8.34, 3.71, 3.95], [0.96, 1.49, 8.43], [3.39, 8.9, 10.4], [5.81, 2.38, 8.65], [0.9, 9.93, 9.74], [7.73, 1.75, 10.82], [1.89, 7.19, 8.91], [1.13, 2.8, 5.6], [3.67, 2.67, 3.98], [6.39, 0.33, 1.79], [8.85, 7.87, 2.98], [1.77, 6.68, 0.52], [7.74, 0.93, 4.51], [9.11, 5.77, 6.01], [3.99, 5.31, 2.2], [7.95, 7.37, 9.46], [0.34, 7.98, 4.07], [0.66, 2.95, 10.79], [9.59, 9.95, 4.87], [5.92, 7.63, 2.93], [3.24, 2.14, 10.24], [6.17, 8.95, 0.32]]}}, "density": {"method": "The volume that VASP's r²SCAN+rVV10 gave after the learned potential's quench.", "known_error": "It was 4% from the measured density (root mean square) in 45 oxide glasses and dense films.", "g_per_cm3": 2.4}, "thermal_conductivity": {"method": "Calculated by the harmonic theory of Allen and Feldman, in r²SCAN+rVV10 without spin, by our plane-wave PAW DFT code. That relaxed the cell's atoms again at its volume, to 0.003 eV/Å, and found its force constants by perturbation theory, at 500 eV and Γ. They were interpolated to 4×4×4 wavevectors, with the long-ranged forces of the Born charges. A mode's diffusivity sums its couplings to the others by the heat flux, and we gave that sum's delta function a Gaussian's standard deviation of 1.5 meV, which is four spacings of the lower half of the modes. The modes have Bose–Einstein statistics, and the structure is frozen at every temperature. Anharmonicity, the long free paths of sound waves, any electrons' heat and a film's interfaces are left out.", "known_error": "It usually reads low, and it failed its check on films. For about 55 bulk oxide glasses at room temperature, it gave a median 0.8 of the measured value, and 0.65 to 1.1 for eight in ten. About a quarter of those were measured as diffusivities, which we multiplied by our own heat capacities. For 19 oxide and nitride films the median was 0.8 too, but that range was 0.5 to 1.6, and it predicted the changes between one laboratory's films no better than assuming none. In–Zn and In–Ga–Zn oxides read 0.45 to 0.75, and no oxide of Hf or Zr could be checked. Other temperatures are nearly unchecked, and the cold values can be much lower still, as Si₃N₄'s was at 100 K.", "at_300_k_w_per_m_k": 0.907, "along_x_y_and_z_at_300_k_w_per_m_k": [0.807, 0.847, 1.07], "by_temperature_w_per_m_k": {"100 K": 0.438, "150 K": 0.616, "200 K": 0.743, "250 K": 0.836, "300 K": 0.907, "400 K": 1.01, "500 K": 1.07, "600 K": 1.11}}, "dielectric_response": {"method": "Perturbation theory in r²SCAN+rVV10 by our DFT code, on a shifted 2×2×2 mesh, with the ions' part from the harmonic modes at Γ. One soft mode can dominate that part in a cell.", "known_error": "These weren't themselves checked against measurements. In 356 oxide cells both constants were a median 2% above those of a method in VASP, whose static constant erred by about 25% against measured oxides. That one was 1.6 to 1.8 times too high for five of nine films with much La or Zr, and only 0.4 to 0.6 of the four highest measured constants, those of Nb₂O₅, SrTa₂O₆, LaLuO₃ and a bismuth borate.", "electronic_dielectric_constant": 2.28, "static_dielectric_constant": 4.72, "mean_born_charges_e": {"Al": 2.63, "Ca": 2.34, "O": -1.63, "Si": 3.17}}, "run_times": ["r²SCAN+rVV10 relaxation, perturbation theory with a field and Allen–Feldman sums in our DFT code (100 atoms): 390 s on 16 vCPUs (AMD EPYC)."]}